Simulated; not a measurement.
{"formula": "Cs2LiLaCl6", "space_group": "Fm-3m", "property": "refractive index and optical absorption", "method": {"name": "r²SCAN+rVV10 by independent particles, moved to HSE06's gap, without excitons, local fields, phonons or spin–orbit coupling", "program": "dft", "known_error": "In our tests on 54 crystals with direct gaps over 1.2 eV, it missed the refractive index measured below the gap by 3% on average, while Abbe numbers were about a quarter too high, and absorption near the edge was often only half the measured."}, "notes": ["r²SCAN+rVV10 misplaces the f levels of La, so the transitions from or to them are unreliable.", "The onsets rest on HSE06's gap, which is too narrow in such halides, and leave out excitons, which lower a real edge and so take back part of that error. In our tests on five, that gap lay from 1.5 eV under the measured edge of absorption to 0.3 above it.", "The remaining notes are on the crystal's structure and ground state.", "The gap of a halide in r²SCAN+rVV10 is typically 25 to 35% too narrow, by our tests."], "caution": "Some of these results are doubtful; see the notes after them.", "values": {"refractive_index_at_long_wavelengths": 1.7, "electronic_permittivity": 2.9, "refractive_index_at_589_nm": 1.72, "abbe_number": 45, "onset_of_direct_absorption_at_1_per_μm_eV": 6.41, "onset_above_band_gap_eV": 0.08, "onset_of_direct_absorption_at_10_per_μm_eV": 6.52, "direct_absorption_at_589_nm_per_μm": 0, "efficiency_of_an_ideal_solar_cell_0.5_μm_thick_by_direct_absorption_percent": 0.0}, "structure": {"cell": {"a": 10.617}, "sites": [["Cs", "8c", 0.25, 0.25, 0.25], ["Li", "4a", 0, 0, 0], ["La", "4b", 0.5, 0.5, 0.5], ["Cl", "24e", 0.2401, 0, 0]], "relaxed_in": "r²SCAN+rVV10", "starting_structure": "a calculated one from the Materials Project"}, "ground_state": {"method": "r²SCAN+rVV10", "program": "dft", "energy_above_hull_meV_per_atom": 14, "magnetic_order": "none"}, "notes_on_the_results": {"notes": ["Every transition is moved up by 1.09 eV, which makes the least direct gap 6.32 eV, as in HSE06. That is also its band gap.", "The transition across r²SCAN+rVV10's least direct gap, at Γ, is forbidden or nearly so: its Kane energy 2|p|²/m is under 0.01 eV. The first transition at that point whose mean Kane energy is 1 eV or more lies 0.19 eV higher.", "Up to 13 eV, the mean ε₂, smoothed by 0.1 eV, has peaks of 4.3 at 7.3 eV and 5.0 at 9.5 eV.", "Spin–orbit coupling, which is left out, narrows the band gap by 0.08 eV, and may move the onsets by as much."]}, "run_times": {"this_property": ["HSE06 single point with band energies (10 atoms, 16 k-points, bands at 2 k-points): 11 s on 16 vCPUs (Intel Xeon).", "r²SCAN+rVV10 single point with independent-particle optics (10 atoms, 4×4×4 k-mesh, 102 bands, k·p interpolation between the k-points): 29 s on 4 vCPUs (Intel Xeon).", "r²SCAN+rVV10 single point with independent-particle optics (10 atoms, 4×4×4 k-mesh, 1 k-point for the optics, 42 empty bands): 21 s on 4 vCPUs (Intel Xeon).", "Together these used 6.3 vCPU-minutes."]}}